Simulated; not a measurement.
{"material": "amorphous Hf₀.₈Al₀.₂O₁.₉ on SiGe₃", "family": "amorphous insulators on silicon, germanium and other cubic channels", "design": {"channel": "SiGe3", "host": "Hf", "guest": "Al", "share": 0.2, "nitrogen": 0}, "what": "one periodic stack of amorphous Hf₀.₈Al₀.₂O₁.₉ and SiGe₃(001), with two interfaces", "formula": "Al8Hf32Ge64O92Si24", "method": "A stack is periodic, with two abrupt interfaces on SiGe₃(001), and has no native oxide, interlayer, hydrogen or fixed charge. The insulator has just enough extra anions to take the electrons of the faces' cut bonds. The channel is an unstrained, ordered cell of eight atoms, and not a random alloy. The insulator was melted and quenched between the faces by the learned potential PET-MAD, with every mass set to 25 u, under restraints that keep the channel whole, its back bonds free of anions, the anions apart and the film unpolarised. Then r²SCAN relaxed it for up to about eight steps at one k-point, with the channel's inner planes held, and lined up the two sides by the potentials at their atoms. The insulator's edges are medians over 6 cells of the glass alone, which PET-MAD quenched and r²SCAN relaxed. They are from PBE0 with 1/ε∞ of exact exchange, in one snapshot of PET-MAD's zero-point and 300 K vibrations. The channel's edges are HSE06's at r²SCAN's lattice, with the valence edge raised as spin–orbit coupling raises r²SCAN's. The code is our DFT code, but for the channel's lattice and spin–orbit shift and the glass's ε∞, which are VASP's.", "check_against_measurements": {"summary": "This method failed its check, against internal photoemission from one group on 12 channels and photoemission from seven groups on silicon. Between channels, a change in the insulator's conduction edge over the channel's valence edge was 0.68 eV off (root mean square), where 0.5 was allowed and predicting no change gives 0.70. A change of insulator was 0.69 eV off for electrons, against 0.64, and 0.87 for holes, against 0.92. Without silica, both were about twice as far off as predicting no change. Against internal photoemission, the conduction edges of insulators other than silica lay 0.5 eV too low on silicon, on average, and 0.5 eV too high on germanium. Barriers for holes were 0.7 eV too high on average, and Al₂O₃'s and HfO₂'s on silicon 0.9 to 2.3 eV too high. Nine of the alloy channels weren't compared, SiGe among them. The channel's gap, which the barrier for electrons subtracts, is unchecked, as are the density, the permittivity and the bonds.", "properties": {}}, "caveats": ["The potential feels no long-range field, and it sets where the ions near the interface end up, and so the interface's dipole. Melting eight pairs again in r²SCAN moved their mean barriers by up to 0.7 eV, and the standard errors leave that out.", "A stack has a gap if r²SCAN gives it over 0.3 eV at its one k-point. The others are averaged in, and the mean is unsound if they are the majority.", "By our own rule, a cell is partly crystallised if its cations' strongest Bragg peak is over half a perfect crystal's. Glassy ones have 0.15 to 0.4 of it, and some lie between.", "The hybrid's gaps of these glasses can miss those of real films by about 2 eV either way. Silica's is 9.9 eV against a measured 8.9 (Afanas'ev and Stesmans, 2000)."], "this_stack": {"electron_barrier_ev": 2.523, "hole_barrier_ev": 3.05, "r2scan_gap_at_one_k_point_ev": 1.163}, "mean_of_all_stacks": {"electron_barrier_ev": 2.418, "hole_barrier_ev": 3.154, "percent_with_a_gap": 100.0}, "partly_crystallised": false, "strongest_bragg_peak_of_the_cations": 0.278, "mean_atom_of_the_channel_faces": {"bonds_to_insulator_anions": 2.062, "bonds_to_insulator_cations": 0.0, "bonds_along_the_face": 0.0, "share_with_under_four_bonds": 0.0}, "largest_force_left_ev_angstrom": 0.094, "quench_ps": 14.1, "structure_from_learned_potential": {"lattice_angstrom": [[11.229, 0.0, 0.0], [0.0, 11.229, 0.0], [0.0, 0.0, 29.859]], "sites_fractional": [["Ge", 0.9915, 0.9746, 0.4608], ["Ge", 0.2693, 0.2768, 0.476], ["Ge", 0.0174, 0.5257, 0.47], ["Ge", 0.23, 0.7345, 0.4718], ["Ge", 0.5256, 0.0246, 0.4657], ["Ge", 0.741, 0.227, 0.4725], ["Ge", 0.5024, 0.4732, 0.4753], ["Ge", 0.7618, 0.7924, 0.4715], ["Ge", 0.368, 0.1289, 0.4255], ["Ge", 0.3816, 0.6202, 0.4293], ["Ge", 0.8765, 0.1236, 0.4215], ["Ge", 0.8618, 0.6281, 0.4271], ["Si", 0.1321, 0.3827, 0.4253], ["Si", 0.1312, 0.8655, 0.4182], ["Si", 0.6325, 0.3685, 0.4243], ["Si", 0.6311, 0.8861, 0.4181], ["Si", 0.2505, 0.9995, 0.3771], ["Si", 0.2545, 0.5027, 0.3784], ["Si", 0.753, 0.0048, 0.3738], ["Si", 0.7482, 0.4977, 0.3784], ["Ge", 0.0057, 0.2556, 0.3785], ["Ge", 0.9951, 0.745, 0.3765], ["Ge", 0.4999, 0.2512, 0.3776], ["Ge", 0.5011, 0.7504, 0.3788], ["Ge", 0.1264, 0.1236, 0.3291], ["Ge", 0.3736, 0.3764, 0.3291], ["Ge", 0.1264, 0.6236, 0.3291], ["Ge", 0.3736, 0.8764, 0.3291], ["Ge", 0.6264, 0.1236, 0.3291], ["Ge", 0.8736, 0.3764, 0.3291], ["Ge", 0.6264, 0.6236, 0.3291], ["Ge", 0.8736, 0.8764, 0.3291], ["Ge", 0.0014, 0.9986, 0.281], ["Ge", 0.2486, 0.2514, 0.281], ["Ge", 0.0014, 0.4986, 0.281], ["Ge", 0.2486, 0.7514, 0.281], ["Ge", 0.5014, 0.9986, 0.281], ["Ge", 0.7486, 0.2514, 0.281], ["Ge", 0.5014, 0.4986, 0.281], ["Ge", 0.7486, 0.7514, 0.281], ["Ge", 0.3736, 0.1236, 0.234], ["Ge", 0.3736, 0.6236, 0.234], ["Ge", 0.8736, 0.1236, 0.234], ["Ge", 0.8736, 0.6236, 0.234], ["Si", 0.1264, 0.3764, 0.234], ["Si", 0.1264, 0.8764, 0.234], ["Si", 0.6264, 0.3764, 0.234], ["Si", 0.6264, 0.8764, 0.234], ["Si", 0.2486, 0.9986, 0.188], ["Si", 0.2486, 0.4986, 0.188], ["Si", 0.7486, 0.9986, 0.188], ["Si", 0.7486, 0.4986, 0.188], ["Ge", 0.0014, 0.2514, 0.188], ["Ge", 0.0014, 0.7514, 0.188], ["Ge", 0.5014, 0.2514, 0.188], ["Ge", 0.5014, 0.7514, 0.188], ["Ge", 0.1264, 0.1236, 0.141], ["Ge", 0.3736, 0.3764, 0.141], ["Ge", 0.1264, 0.6236, 0.141], ["Ge", 0.3736, 0.8764, 0.141], ["Ge", 0.6264, 0.1236, 0.141], ["Ge", 0.8736, 0.3764, 0.141], ["Ge", 0.6264, 0.6236, 0.141], ["Ge", 0.8736, 0.8764, 0.141], ["Ge", 0.0053, 0.9951, 0.0915], ["Ge", 0.2573, 0.2435, 0.0953], ["Ge", 0.0042, 0.4962, 0.0931], ["Ge", 0.2483, 0.7543, 0.0915], ["Ge", 0.5055, 0.0004, 0.0894], ["Ge", 0.7519, 0.2475, 0.0895], ["Ge", 0.5027, 0.4985, 0.0925], ["Ge", 0.7511, 0.7532, 0.0953], ["Ge", 0.3731, 0.1256, 0.0424], ["Ge", 0.3787, 0.6302, 0.0464], ["Ge", 0.8878, 0.1226, 0.0423], ["Ge", 0.8718, 0.6238, 0.0502], ["Si", 0.1389, 0.3698, 0.0516], ["Si", 0.1282, 0.8738, 0.0414], ["Si", 0.6309, 0.3813, 0.0441], ["Si", 0.647, 0.8819, 0.0455], ["Si", 0.2344, 0.0145, 0.9964], ["Si", 0.2634, 0.4862, 0.0072], ["Si", 0.7935, 0.9759, 0.996], ["Si", 0.7419, 0.5211, 0.0017], ["Ge", 0.0411, 0.2368, 0.9992], ["Ge", 0.9833, 0.7485, 0.9973], ["Ge", 0.4767, 0.2879, 0.9974], ["Ge", 0.5411, 0.731, 0.0041], ["O", 0.305, 0.6668, 0.8988], ["Hf", 0.8749, 0.8537, 0.609], ["Hf", 0.2008, 0.3503, 0.5928], ["O", 0.9567, 0.4789, 0.5234], ["Hf", 0.5762, 0.8597, 0.8976], ["Hf", 0.2956, 0.4691, 0.9102], ["O", 0.2117, 0.2482, 0.5298], ["O", 0.1864, 0.1815, 0.6225], ["O", 0.2698, 0.1001, 0.6895], ["Al", 0.2928, 0.224, 0.7886], ["Hf", 0.8297, 0.0539, 0.8127], ["O", 0.0298, 0.9929, 0.6087], ["O", 0.8834, 0.8718, 0.9747], ["O", 0.6373, 0.1167, 0.4919], ["O", 0.7652, 0.5001, 0.6985], ["O", 0.7502, 0.3066, 0.8971], ["O", 0.0265, 0.2646, 0.5742], ["O", 0.5654, 0.4872, 0.5291], ["O", 0.3759, 0.4151, 0.9804], ["Hf", 0.2606, 0.8486, 0.9019], ["Hf", 0.3782, 0.1433, 0.8948], ["O", 0.44, 0.5005, 0.8699], ["Hf", 0.3711, 0.1101, 0.6304], ["Hf", 0.6394, 0.9001, 0.749], ["O", 0.7316, 0.8955, 0.8113], ["O", 0.7701, 0.2357, 0.6495], ["O", 0.7142, 0.7237, 0.7599], ["O", 0.4223, 0.1764, 0.8332], ["O", 0.4308, 0.2733, 0.7609], ["O", 0.9854, 0.1334, 0.7027], ["Hf", 0.0133, 0.2325, 0.7576], ["O", 0.1863, 0.2802, 0.7456], ["O", 0.1598, 0.6098, 0.8076], ["O", 0.2141, 0.4259, 0.6583], ["Hf", 0.4479, 0.4445, 0.8036], ["O", 0.918, 0.8342, 0.6731], ["Hf", 0.0586, 0.7542, 0.6976], ["O", 0.12, 0.2188, 0.8268], ["O", 0.5198, 0.2327, 0.9432], ["O", 0.2422, 0.0389, 0.8816], ["Hf", 0.1148, 0.0986, 0.5633], ["O", 0.5164, 0.7842, 0.7213], ["O", 0.6564, 0.9511, 0.6859], ["O", 0.1139, 0.5139, 0.5908], ["Al", 0.4312, 0.6657, 0.8586], ["O", 0.4115, 0.6709, 0.6585], ["O", 0.6759, 0.8026, 0.5195], ["Hf", 0.7464, 0.7221, 0.8291], ["O", 0.7431, 0.0503, 0.9536], ["O", 0.1301, 0.7271, 0.6355], ["O", 0.7989, 0.2794, 0.5227], ["O", 0.1216, 0.6301, 0.4919], ["O", 0.5413, 0.4329, 0.6429], ["O", 0.3122, 0.9529, 0.9574], ["O", 0.6413, 0.6159, 0.9853], ["Hf", 0.6645, 0.1616, 0.9117], ["Hf", 0.8523, 0.384, 0.6647], ["O", 0.8301, 0.4723, 0.9645], ["O", 0.0412, 0.4197, 0.7879], ["Hf", 0.101, 0.0534, 0.6682], ["O", 0.2828, 0.0165, 0.5759], ["O", 0.0081, 0.5828, 0.7244], ["O", 0.3018, 0.2936, 0.9092], ["Al", 0.9734, 0.5657, 0.5758], ["O", 0.1565, 0.9091, 0.7028], ["Hf", 0.5763, 0.1778, 0.7857], ["O", 0.2878, 0.373, 0.8177], ["O", 0.5586, 0.5166, 0.7449], ["O", 0.3804, 0.2716, 0.593], ["Al", 0.9068, 0.3467, 0.5537], ["O", 0.6083, 0.354, 0.8154], ["O", 0.0675, 0.042, 0.5049], ["O", 0.391, 0.3679, 0.4942], ["O", 0.1815, 0.5232, 0.9645], ["Hf", 0.2481, 0.6028, 0.6349], ["O", 0.9231, 0.7164, 0.8453], ["Hf", 0.5009, 0.3676, 0.7037], ["O", 0.7201, 0.0702, 0.7587], ["Hf", 0.7832, 0.3739, 0.8378], ["Al", 0.1811, 0.7603, 0.7944], ["O", 0.4669, 0.8407, 0.5879], ["Hf", 0.1204, 0.0328, 0.8307], ["Hf", 0.9385, 0.8286, 0.8993], ["O", 0.7891, 0.5417, 0.7979], ["O", 0.907, 0.4747, 0.8689], ["Hf", 0.9901, 0.6004, 0.7917], ["O", 0.9181, 0.7067, 0.5788], ["O", 0.5127, 0.7968, 0.9521], ["O", 0.6835, 0.1276, 0.8442], ["O", 0.0136, 0.3182, 0.9509], ["O", 0.0981, 0.8545, 0.9262], ["O", 0.3005, 0.7993, 0.7588], ["O", 0.6863, 0.8161, 0.6162], ["Hf", 0.4808, 0.4145, 0.5823], ["O", 0.2762, 0.8026, 0.5207], ["O", 0.2511, 0.0642, 0.7816], ["Hf", 0.6337, 0.9307, 0.565], ["O", 0.756, 0.8268, 0.8935], ["O", 0.9911, 0.0588, 0.7828], ["O", 0.2205, 0.627, 0.7053], ["O", 0.4233, 0.8325, 0.864], ["O", 0.9496, 0.9851, 0.863], ["O", 0.4794, 0.205, 0.6721], ["Hf", 0.6433, 0.1282, 0.6693], ["Hf", 0.5256, 0.8185, 0.6513], ["O", 0.1331, 0.4566, 0.883], ["O", 0.6352, 0.2626, 0.7263], ["O", 0.9718, 0.6691, 0.944], ["O", 0.4104, 0.9482, 0.6672], ["O", 0.4958, 0.0123, 0.7612], ["O", 0.0409, 0.7726, 0.7675], ["O", 0.9944, 0.3582, 0.7031], ["O", 0.5937, 0.6914, 0.8601], ["O", 0.5311, 0.0327, 0.9017], ["O", 0.1418, 0.1191, 0.9811], ["O", 0.4808, 0.967, 0.5181], ["O", 0.562, 0.0668, 0.6112], ["Al", 0.7079, 0.569, 0.7453], ["O", 0.3522, 0.4673, 0.734], ["Hf", 0.3921, 0.6521, 0.732], ["Hf", 0.329, 0.9659, 0.7302], ["Hf", 0.1544, 0.4519, 0.7216], ["O", 0.864, 0.2463, 0.8024], ["O", 0.7967, 0.9843, 0.5746], ["O", 0.8935, 0.8718, 0.4865], ["Hf", 0.9842, 0.4827, 0.9279], ["Al", 0.1365, 0.3764, 0.8329], ["O", 0.4153, 0.6254, 0.8005], ["Al", 0.3637, 0.9002, 0.5498], ["O", 0.8799, 0.4465, 0.6014], ["O", 0.333, 0.5008, 0.5844], ["O", 0.174, 0.8572, 0.8395]]}, "structure_after_r2scan": {"lattice_angstrom": [[11.229, 0.0, 0.0], [0.0, 11.229, 0.0], [0.0, 0.0, 29.859]], "sites_fractional": [["Ge", 0.982, 0.9707, 0.4589], ["Ge", 0.2604, 0.275, 0.4751], ["Ge", 0.0094, 0.5236, 0.4683], ["Ge", 0.2196, 0.7319, 0.4692], ["Ge", 0.5168, 0.0221, 0.464], ["Ge", 0.7296, 0.2255, 0.4705], ["Ge", 0.491, 0.4705, 0.4748], ["Ge", 0.7549, 0.7909, 0.4698], ["Ge", 0.3597, 0.1268, 0.4254], ["Ge", 0.3752, 0.6193, 0.4292], ["Ge", 0.8697, 0.1226, 0.4213], ["Ge", 0.8554, 0.6263, 0.4265], ["Si", 0.1263, 0.3816, 0.4249], ["Si", 0.1241, 0.865, 0.417], ["Si", 0.6244, 0.3694, 0.4241], ["Si", 0.6259, 0.8854, 0.4175], ["Si", 0.2469, 0.9968, 0.376], ["Si", 0.2516, 0.5007, 0.3778], ["Si", 0.7497, 0.0027, 0.3731], ["Si", 0.7447, 0.4954, 0.3775], ["Ge", 0.0025, 0.2529, 0.3778], ["Ge", 0.9911, 0.7421, 0.3755], ["Ge", 0.4958, 0.2484, 0.3773], ["Ge", 0.4982, 0.748, 0.378], ["Ge", 0.1264, 0.1236, 0.3291], ["Ge", 0.3736, 0.3764, 0.3291], ["Ge", 0.1264, 0.6236, 0.3291], ["Ge", 0.3736, 0.8764, 0.3291], ["Ge", 0.6264, 0.1236, 0.3291], ["Ge", 0.8736, 0.3764, 0.3291], ["Ge", 0.6264, 0.6236, 0.3291], ["Ge", 0.8736, 0.8764, 0.3291], ["Ge", 0.0014, 0.9986, 0.281], ["Ge", 0.2486, 0.2514, 0.281], ["Ge", 0.0014, 0.4986, 0.281], ["Ge", 0.2486, 0.7514, 0.281], ["Ge", 0.5014, 0.9986, 0.281], ["Ge", 0.7486, 0.2514, 0.281], ["Ge", 0.5014, 0.4986, 0.281], ["Ge", 0.7486, 0.7514, 0.281], ["Ge", 0.3736, 0.1236, 0.234], ["Ge", 0.3736, 0.6236, 0.234], ["Ge", 0.8736, 0.1236, 0.234], ["Ge", 0.8736, 0.6236, 0.234], ["Si", 0.1264, 0.3764, 0.234], ["Si", 0.1264, 0.8764, 0.234], ["Si", 0.6264, 0.3764, 0.234], ["Si", 0.6264, 0.8764, 0.234], ["Si", 0.2486, 0.9986, 0.188], ["Si", 0.2486, 0.4986, 0.188], ["Si", 0.7486, 0.9986, 0.188], ["Si", 0.7486, 0.4986, 0.188], ["Ge", 0.0014, 0.2514, 0.188], ["Ge", 0.0014, 0.7514, 0.188], ["Ge", 0.5014, 0.2514, 0.188], ["Ge", 0.5014, 0.7514, 0.188], ["Ge", 0.1264, 0.1236, 0.141], ["Ge", 0.3736, 0.3764, 0.141], ["Ge", 0.1264, 0.6236, 0.141], ["Ge", 0.3736, 0.8764, 0.141], ["Ge", 0.6264, 0.1236, 0.141], ["Ge", 0.8736, 0.3764, 0.141], ["Ge", 0.6264, 0.6236, 0.141], ["Ge", 0.8736, 0.8764, 0.141], ["Ge", 0.0031, 0.9963, 0.0915], ["Ge", 0.2553, 0.244, 0.0955], ["Ge", 0.0005, 0.4996, 0.0927], ["Ge", 0.2478, 0.7542, 0.092], ["Ge", 0.5053, 0.9999, 0.0901], ["Ge", 0.7498, 0.2474, 0.0899], ["Ge", 0.5012, 0.4984, 0.0929], ["Ge", 0.7558, 0.75, 0.0935], ["Ge", 0.371, 0.1237, 0.0427], ["Ge", 0.3736, 0.6269, 0.0464], ["Ge", 0.8815, 0.1205, 0.0415], ["Ge", 0.8792, 0.6276, 0.044], ["Si", 0.1323, 0.3689, 0.0523], ["Si", 0.1286, 0.8765, 0.0423], ["Si", 0.6273, 0.3805, 0.0439], ["Si", 0.643, 0.879, 0.0451], ["Si", 0.2291, 0.0179, 0.9969], ["Si", 0.2574, 0.4827, 0.0077], ["Si", 0.785, 0.9736, 0.995], ["Si", 0.7344, 0.5223, 0.0013], ["Ge", 0.0344, 0.2372, 0.9999], ["Ge", 0.996, 0.7605, 0.9877], ["Ge", 0.4699, 0.2856, 0.9985], ["Ge", 0.5335, 0.7297, 0.0051], ["O", 0.2826, 0.6616, 0.8978], ["Hf", 0.8573, 0.8493, 0.6081], ["Hf", 0.1816, 0.3445, 0.5913], ["O", 0.9441, 0.4773, 0.5213], ["Hf", 0.5566, 0.8525, 0.8974], ["Hf", 0.2761, 0.4598, 0.9103], ["O", 0.1951, 0.2458, 0.5279], ["O", 0.1674, 0.1747, 0.6215], ["O", 0.2487, 0.0922, 0.689], ["Al", 0.2713, 0.2145, 0.7878], ["Hf", 0.806, 0.0468, 0.812], ["O", 0.0126, 0.986, 0.6069], ["O", 0.8739, 0.8722, 0.9719], ["O", 0.6252, 0.1165, 0.4901], ["O", 0.7428, 0.4967, 0.6967], ["O", 0.7289, 0.3016, 0.8961], ["O", 0.0104, 0.2614, 0.5727], ["O", 0.55, 0.4891, 0.529], ["O", 0.3656, 0.4072, 0.9806], ["Hf", 0.2386, 0.8424, 0.9022], ["Hf", 0.357, 0.1307, 0.8954], ["O", 0.417, 0.4946, 0.8688], ["Hf", 0.35, 0.1054, 0.6293], ["Hf", 0.6161, 0.8956, 0.7476], ["O", 0.7059, 0.8883, 0.811], ["O", 0.7473, 0.2351, 0.6481], ["O", 0.6876, 0.7174, 0.7581], ["O", 0.3978, 0.1652, 0.8327], ["O", 0.4077, 0.2655, 0.7601], ["O", 0.9662, 0.1237, 0.7012], ["Hf", 0.9892, 0.2253, 0.7559], ["O", 0.163, 0.2709, 0.745], ["O", 0.1362, 0.6006, 0.8071], ["O", 0.1899, 0.4197, 0.6575], ["Hf", 0.4236, 0.4377, 0.8027], ["O", 0.8977, 0.8296, 0.6727], ["Hf", 0.0364, 0.7467, 0.6975], ["O", 0.0956, 0.2099, 0.8269], ["O", 0.5033, 0.2241, 0.944], ["O", 0.2189, 0.029, 0.88], ["Hf", 0.0982, 0.0934, 0.5618], ["O", 0.4856, 0.7867, 0.7212], ["O", 0.6335, 0.9466, 0.6848], ["O", 0.097, 0.5096, 0.5889], ["Al", 0.4078, 0.6596, 0.8581], ["O", 0.3899, 0.6659, 0.6582], ["O", 0.6666, 0.8006, 0.5176], ["Hf", 0.7214, 0.714, 0.8273], ["O", 0.7293, 0.0473, 0.953], ["O", 0.1037, 0.7163, 0.6352], ["O", 0.7846, 0.2784, 0.5212], ["O", 0.1111, 0.6292, 0.4903], ["O", 0.5177, 0.4253, 0.6418], ["O", 0.2984, 0.9598, 0.9543], ["O", 0.6328, 0.6165, 0.9851], ["Hf", 0.6457, 0.156, 0.9118], ["Hf", 0.8312, 0.3821, 0.6625], ["O", 0.8072, 0.4671, 0.9606], ["O", 0.0201, 0.4109, 0.787], ["Hf", 0.0819, 0.0441, 0.6669], ["O", 0.2673, 0.0141, 0.5734], ["O", 0.9864, 0.5744, 0.7235], ["O", 0.2867, 0.2843, 0.9083], ["Al", 0.9576, 0.5643, 0.5739], ["O", 0.1375, 0.8994, 0.7014], ["Hf", 0.5526, 0.17, 0.7852], ["O", 0.2644, 0.3635, 0.8166], ["O", 0.535, 0.5103, 0.7435], ["O", 0.3596, 0.2681, 0.5922], ["Al", 0.8926, 0.3461, 0.5519], ["O", 0.5837, 0.348, 0.8143], ["O", 0.0565, 0.0379, 0.5034], ["O", 0.3826, 0.363, 0.4952], ["O", 0.1761, 0.523, 0.9654], ["Hf", 0.226, 0.5959, 0.6343], ["O", 0.8973, 0.7078, 0.8428], ["Hf", 0.4781, 0.361, 0.7028], ["O", 0.6988, 0.0627, 0.7583], ["Hf", 0.7588, 0.3653, 0.8364], ["Al", 0.1552, 0.7522, 0.7958], ["O", 0.4482, 0.8361, 0.5862], ["Hf", 0.0968, 0.027, 0.8295], ["Hf", 0.9163, 0.8182, 0.8964], ["O", 0.7628, 0.5349, 0.7964], ["O", 0.8885, 0.4651, 0.8649], ["Hf", 0.9667, 0.5896, 0.791], ["O", 0.8995, 0.7042, 0.5767], ["O", 0.4961, 0.7923, 0.9527], ["O", 0.6633, 0.1248, 0.8433], ["O", 1.0, 0.3173, 0.9517], ["O", 0.0782, 0.8363, 0.9343], ["O", 0.2746, 0.793, 0.7607], ["O", 0.6673, 0.8103, 0.6154], ["Hf", 0.4609, 0.4103, 0.5804], ["O", 0.262, 0.8022, 0.5182], ["O", 0.228, 0.0541, 0.7807], ["Hf", 0.6173, 0.9236, 0.5637], ["O", 0.7376, 0.8163, 0.893], ["O", 0.9669, 0.0515, 0.7818], ["O", 0.1984, 0.6211, 0.7049], ["O", 0.3998, 0.8278, 0.8653], ["O", 0.9291, 0.9767, 0.8625], ["O", 0.458, 0.1991, 0.6706], ["Hf", 0.6221, 0.1237, 0.6672], ["Hf", 0.5036, 0.8129, 0.6495], ["O", 0.1143, 0.4472, 0.883], ["O", 0.6118, 0.2542, 0.7255], ["O", 0.9525, 0.6599, 0.9386], ["O", 0.3878, 0.9422, 0.665], ["O", 0.4734, 0.0083, 0.76], ["O", 0.0176, 0.7645, 0.7675], ["O", 0.9688, 0.3505, 0.7025], ["O", 0.5699, 0.6866, 0.8596], ["O", 0.5153, 0.0264, 0.8999], ["O", 0.1356, 0.1209, 0.9811], ["O", 0.469, 0.9631, 0.5162], ["O", 0.5417, 0.0614, 0.6098], ["Al", 0.6835, 0.5623, 0.7438], ["O", 0.3288, 0.4609, 0.7332], ["Hf", 0.3676, 0.6481, 0.7317], ["Hf", 0.3086, 0.9557, 0.7289], ["Hf", 0.1335, 0.4439, 0.721], ["O", 0.8407, 0.2394, 0.8008], ["O", 0.778, 0.9806, 0.5747], ["O", 0.8876, 0.8664, 0.4854], ["Hf", 0.9599, 0.4764, 0.9251], ["Al", 0.1139, 0.3677, 0.8327], ["O", 0.3932, 0.6193, 0.7998], ["Al", 0.3492, 0.899, 0.5473], ["O", 0.864, 0.4451, 0.5996], ["O", 0.3142, 0.4967, 0.5841], ["O", 0.1401, 0.8442, 0.843]]}, "definitions": "The barrier for holes is the channel's valence edge less the insulator's, and that for electrons is the insulator's conduction edge less the channel's. By our own rule, the glass's valence edge passes over one filled level for every 20 anions, which in oxides usually puts it 0.2 to 0.7 eV under the highest, and with nitrogen can put it further. Its conduction edge passes over up to as many empty levels that are spread over fewer than ten atoms.", "run_times": ["r²SCAN and HSE06 on the channel's crystal in our DFT code (8 atoms): 227 s on 16 vCPUs (AMD EPYC).", "melt, quench and vibrations of the glass with PET-MAD, 6 runs (116 atoms): 1,861 to 2,797 s each on 4 vCPUs (AMD EPYC).", "r²SCAN relaxation of the glass in our DFT code, 6 runs (116 atoms): 190 to 754 s each on 16 vCPUs (AMD EPYC, Intel Xeon).", "levels of the glass in our DFT code, once with HSE06 and twice with dielectric-dependent PBE0, 6 runs (116 atoms): 586 to 992 s each on 16 vCPUs (AMD EPYC, Intel Xeon).", "melt and quench of the insulator on the channel with PET-MAD, 10 runs (220 atoms): 720 to 1,123 s each on 16 vCPUs (AMD EPYC, Intel Xeon).", "r²SCAN relaxation of the stack in our DFT code, 10 runs (220 atoms): 225 to 613 s each on 16 vCPUs (Intel Xeon)."]}